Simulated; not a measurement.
{"formula": "LaCu2Al10", "space_group": "Fmmm", "property": "optical response and colour of a metal", "method": {"name": "r²SCAN", "program": "dft", "known_error": "In our tests on 21 metals, its reflectance near 633 nm missed the measured one by 4 percentage points in the median, but by 19 to 28 in copper, TiN and AuAl₂, and in an earlier test by 38 in VN."}, "notes": ["The spectrum is that of independent particles, without local fields or spin–orbit coupling. The free electrons' damping isn't calculated, but taken as 0.1 eV. The transitions between bands are smeared by 0.1 eV, and their lifetimes, which would smooth peaks and dips, are left out.", "A reflectance is a flat surface's at normal incidence, and the colour is that of its mirror reflection in daylight. They and ε are means over polarisations. The film is free-standing and has that mean ε, and the sunlight is AM1.5G. The sphere is far smaller than the wavelength, and a value for a range is a mean over photon energy.", "r²SCAN misplaces the f levels of La, so the transitions from or to them are unreliable.", "The lowest plasmon is taken as the first energy at which ε₁ rises through zero with an ε₂ under 2, or under 5 if that zero is sharp. The strongest peak of energy loss can lie far higher. Over 8 eV ε₁ often grazes zero, so the plasmon can be many eV wide, and another zero could have counted. Its energy hasn't been tested against measurement."], "structure": {"cell": {"a": 5.152, "b": 12.469, "c": 13.561}, "sites": [["La", "4a", 0, 0, 0], ["Cu", "8d", 0.25, 0, 0.25], ["Al", "8e", 0.25, 0.25, 0], ["Al", "16m", 0, 0.1095, 0.379], ["Al", "16m", 0, 0.173, 0.1805]], "relaxed_in": "r²SCAN", "starting_structure": "a calculated one from the Materials Project"}, "values": {"unscreened_plasma_energy_of_free_electrons_eV": 6.04, "least_unscreened_plasma_energy_over_polarisations_eV": 4.68, "polarisation_of_plasmon_and_onset": "along c", "lowest_plasmon_eV": 14.83, "interband_onset_eV": null, "reflectance_percent": {"450 nm": 74, "550 nm": 76, "633 nm": 77, "650 nm": 77}, "permittivity_at_633_nm": {"ε1": -24, "ε2": 29}, "interband_ε2": {"0.5 eV": 149, "0.75 eV": 106, "1 eV": 85, "1.25 eV": 59, "1.5 eV": 43, "2 eV": 28, "3 eV": 15, "5 eV": 4.8}, "plasmonic_quality_−ε1/ε2_at_633_nm": 0.81, "colour_CIELAB": {"L*": 90, "a*": 0, "b*": 1, "C*": 1}, "sunlight_absorbed_by_an_opaque_piece_percent": 21, "daylight_through_a_10_nm_film_percent": 13, "width_of_hyperbolic_range_eV": 0.0, "absorption_of_a_small_sphere_in_water_um2_per_um3": {"400 to 700 nm": 8.1, "700 to 1350 nm": 1.9}, "mean_interband_ε2_from_800_to_2500_nm": 84}, "ground_state": {"method": "r²SCAN", "program": "dft", "energy_above_hull_meV_per_atom": 40, "magnetic_order": "none"}, "notes_on_the_results": {"notes": ["The free electrons' plasma energy is 6.04 eV (6.0 along a, 4.7 along b and 7.2 along c). The plasmon is given for light polarised along c, where the crystal conducts best. With the transitions between bands, the lowest plasmon lies at 14.83 eV, where that polarisation's ε₁ rises through zero and ε₂, with the free electrons' part, is 0.24.", "For light polarised along c, the ε₂ of the transitions between bands is already over 1 at 0.3 eV, the lowest energy that is looked at, so no onset is given. A clear window, in which it stays under 1 just above the plasmon, is looked for only where the plasmon lies under 5 eV.", "At 633 nm, by axis, ε is −23 + 35i along a, −15 + 33i along b and −32 + 20i along c. Depending on the polarisation, it reflects 75% along a, 70% along b and 84% along c, a contrast of 14 points.", "The absorption of a small sphere of it in water has no strong, clear peak between 0.5 and 5 eV, but rises to 66 μm² per μm³ by 5 eV. The sphere's plasmon needs ε₁ near −3.5 and a small ε₂."]}, "run_times": {"this_property": ["r²SCAN single point with independent-particle optics (13 atoms, 375 k-points, 119 bands, k·p interpolation between the k-points): 42 s on 16 vCPUs (AMD EPYC)."]}}